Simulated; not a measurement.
{"formula": "RhSbP", "space_group": "P2_1/c", "property": "self-trapping of a carrier as a small polaron", "of": {"carrier": "electron"}, "method": {"name": "r²SCAN supercell at one k-point, searched from several distortions in PBEsol, with the carrier's self-interaction avoided by taking its energy from an orbital of the distorted, neutral cell and its forces from a run with a twentieth of it", "program": "VASP 6.6.1, with our DFT code for the permittivities", "known_error": "In 34 cases in oxides and halides, of which only three were free holes, it agreed with measurement on whether a carrier traps itself."}, "notes": ["A starting distortion around a single atom was calculated for Rh and Sb, and for no other element.", "The values leave out spin–orbit coupling."], "caution": "The crystal's structure or ground state is in some doubt; see the notes after the results.", "structure": {"cell": {"a": 6.239, "b": 6.199, "c": 6.256, "beta": 113.52}, "sites": [["Rh", "4e", 0.2058, 0.0158, 0.2032], ["Sb", "4e", 0.3421, 0.6237, 0.1402], ["P", "4e", 0.1488, 0.1364, 0.8273]], "relaxed_in": "r²SCAN", "starting_structure": "a calculated one from the Alexandria database"}, "values": {"trapping_energy_eV": 0.0}, "ground_state": {"method": "r²SCAN", "program": "our DFT code", "energy_above_hull_meV_per_atom": 0, "magnetic_order": "none"}, "notes_on_the_results": {"notes": ["The supercell has 72 atoms, and its images lie 11.5 Å apart. In that cell, at one mean-value k-point, away from Γ, VASP relaxed five starting distortions with PBEsol, in which none bound the electron, and then the likeliest of them with r²SCAN. In r²SCAN, at that k-point, the undistorted cell's lowest empty orbital is 73% on Rh, 18% on P and 10% on Sb, counting only what lies within spheres about the atoms, which would miss much of it if it is s-like.", "No self-trapped electron was found. From the likeliest starting structure it spread too far to count as localised in both functionals, even when the forces that it exerts on the atoms were artificially increased. So the trapping energy is given as 0. A large polaron, wider than the cell, isn't ruled out.", "The remaining notes are on the crystal's structure and ground state.", "Without spin–orbit coupling, a narrow gap in r²SCAN of a compound of Sb, Te, Hg or Tl can be too wide as well as too narrow."]}, "run_times": {"this_property": ["Our DFT code, r²SCAN single point (12 atoms, 48 k-points): 12 s on 4 vCPUs (AMD EPYC).", "Our DFT code, r²SCAN DFPT Γ-point phonons, permittivity and Born charges with their ground state (12 atoms, 180 k-points, 900-point k-mesh for the density and further k-points of its own for the field's response): 3.4 min on 16 vCPUs (AMD EPYC)."]}}